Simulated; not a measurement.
{"formula": "ErFe2Ge2", "space_group": "I4/mmm", "property": "surface energy and work function", "of": {"face": "(1 0 1)", "termination": "half a plane of Er, with Fe at 0.91 Å beneath it as cut"}, "method": {"name": "r²SCAN on a slab", "program": "our DFT code", "known_error": "In our r²SCAN tests on four faces of Fe and Ni, work functions were 0.25 to 1.0 eV too low, and Fe's mean surface energy matched measurement; other magnets' are untested."}, "notes": ["The slab was started in the crystal's magnetic order, and no other was tried at the face.", "The surface stress is rough: in our test on one face of a metal, it went from 0.8 to 1.9 N/m with the mesh and the thickness.", "The moments are sizes, for each element's outermost atoms, however deep those lie. Each is within a sphere whose radius is about 0.4 of its atom's shortest bond, so a change in that bond at the face changes the value by that alone.", "The cut leaves half of one plane on each side, and a face that ends in a whole plane can have very different values.", "The cut breaks 17.9 Er–Fe (3.34 Å), 17.9 Er–Ge (3.01 Å), 8.9 Fe–Fe (2.75 Å) and 8.9 Fe–Ge (2.45 Å) bonds per nm², for the two new faces together.", "The slab is bare and stoichiometric. A learned potential (PET-OMat) chose its cut and starting positions, from which r²SCAN relaxed it. A reconstruction may have been missed, and no other thickness was tried.", "The remaining notes are on the crystal's structure and ground state.", "Er is calculated as trivalent, with its 4f electrons held in the core, so their moment and levels are left out. Its PAW file is pslibrary's, regenerated with an added f projector that was set by agreement with VASP.", "r²SCAN can give a metal moments that are too large, or that the real one lacks, and can choose the wrong order."], "values": {"surface_energy_J_per_m2": 1.68, "work_function_eV": 3.49, "tensile_surface_stress_averaged_over_directions_N_per_m": -0.1, "outer_atoms_move_out_from_slab_middle_A": {"Er": -0.37}, "moment_within_spheres_of_topmost_atoms_μB": {"Fe": 2.59}, "their_moment_within_spheres_in_the_crystal_μB": {"Fe": 2.75}}, "structure": {"cell": {"a": 3.887, "c": 10.851}, "sites": [["Er", "2a", 0, 0, 0], ["Fe", "4d", 0, 0.5, 0.25], ["Ge", "4e", 0, 0, 0.3867]], "relaxed_in": "r²SCAN", "starting_structure": "a calculated one from the Materials Project", "slab": {"atoms": 30, "thickness_A": 11.0, "surface_cell": {"a": 3.89, "b": 11.53, "gamma": 90.0}}}, "ground_state": {"method": "r²SCAN", "program": "our DFT code", "energy_above_hull_meV_per_atom": 0, "magnetic_order_without_4f_moments": "ferromagnetic"}, "notes_on_the_results": {"notes": ["Another cut of this face gives 1.68 J/m², as the mean of its two sides."]}, "run_times": {"this_property": ["The learned potential PET-OMat, first guess at the structure, which DFT may not use (5 atoms): 8 s on 4 vCPUs (Intel Xeon).", "The learned potential PET-OMat, screening and relaxations of candidate slabs, 3 runs (at most 96 atoms): from 22 s (1 face) to 92 s (12 faces) on 16 vCPUs, summing to 2.3 min.", "Our DFT code, r²SCAN relaxation in a fixed cell, 5 runs (spin-polarised, cell with vacuum): from 35 s (10 atoms, 100 k-points, 5 steps) to 2.4 min (20 atoms, 50 k-points, 5 steps) on 16 vCPUs, summing to 6.8 min.", "Our DFT code, r²SCAN single point, 7 runs (spin-polarised): from 25 s (5 atoms, 3,528 k-points) to 3.3 min (30 atoms, 70 k-points, cell with vacuum) on 16 vCPUs, summing to 8.9 min.", "Our DFT code, r²SCAN single point, 3 runs (spin-polarised): from 70 s (5 atoms, 2,352 k-points) to 2.2 min (5 atoms, 2,450 k-points) on 4 vCPUs (Intel Xeon), summing to 4.8 min.", "Together these used 5.1 vCPU-hours.", "These runs were for 5 cuts of its faces together."]}}